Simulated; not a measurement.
{"formula": "CrRh2Al8", "space_group": "Immm", "property": "altermagnetism and spin splitting", "method": {"name": "r²SCAN", "program": "dft", "known_error": "Its classing of a given order agreed with a second analysis for all 137 antiferromagnets in our tests, so it is as sure as the calculated order and structure."}, "notes": ["The remaining notes are on the crystal's structure and ground state.", "r²SCAN puts the magnetic metals Cr, Fe and Co too low in energy beside many of their compounds, so one that has been made can seem unstable, most of all where that element is among its competing phases.", "r²SCAN can give a metal moments that are too large, or that the real one lacks, and can choose the wrong order."], "structure": {"cell": {"a": 4.004, "b": 7.384, "c": 10.94}, "sites": [["Cr", "2a", 0, 0, 0], ["Rh", "4i", 0, 0, 0.2991], ["Al", "4h", 0, 0.1904, 0.5], ["Al", "4j", 0.5, 0, 0.1449], ["Al", "8l", 0, 0.2767, 0.1585]], "relaxed_in": "r²SCAN", "starting_structure": "a calculated one from the Alexandria database"}, "values": {"is_altermagnet": false, "largest_spin_moment_within_a_sphere_μB": 1.52}, "ground_state": {"method": "r²SCAN", "program": "dft", "energy_above_hull_meV_per_atom": 37, "magnetic_order": "antiferromagnetic"}, "notes_on_the_results": {"notes": ["In the calculated order, spins are parallel out to 4.00 Å, and opposed in all of the Cr–Cr pairs at 6.90 Å and in none at 7.38 Å. The real crystal's pattern can be another.", "It isn't an altermagnet, since a translation takes one spin's atoms to the other's, which makes the two spins' bands the same at every k-point. None of the orders that were searched is one."]}}